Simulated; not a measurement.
{"formula": "Hf2Al", "space_group": "P6_3/mmc", "property": "Bader charges", "method": {"name": "r²SCAN, with Bader's analysis of the density", "program": "our DFT code", "known_error": "In our tests on over 100 crystals, our DFT code's and VASP's mean charges of an element differed by 0.01 e in the median, and by about 0.3 e at most, in perchlorates, where our DFT code's match a calculation with all the electrons."}, "notes": ["Sites are numbered by element in the order of the structure's list, and are given only where an element's atoms differ by 0.05 e or more.", "A Bader charge is not an oxidation state: in a salt it's usually smaller, and in an alloy it also counts how the atoms share the space.", "Our own script averages the atoms' charges, and gives any maximum of the density on a bond between two like atoms of a non-metal or metalloid to those atoms.", "Electrons between the atoms, as in an electride, count as an atom's unless the density has a maximum there.", "The values leave out spin–orbit coupling."], "values": {"mean_charges_e": {"Hf": 0.52, "Al": -1.05}, "charges_of_unlike_sites_e": {"Hf1": 0.58, "Hf2": 0.46}, "mean_basin_volumes_Å3": {"Hf": 19.0, "Al": 21.2}}, "structure": {"cell": {"a": 4.818, "c": 5.888}, "sites": [["Hf", "2a", 0, 0, 0], ["Hf", "2c", "1/3", "2/3", 0.25], ["Al", "2d", "1/3", "2/3", 0.75]], "relaxed_in": "r²SCAN", "starting_structure": "a calculated one from the Alexandria database"}, "ground_state": {"method": "r²SCAN", "program": "our DFT code", "energy_above_hull_meV_per_atom": 37, "magnetic_order": "none"}, "run_times": {"this_property": ["Our DFT code, r²SCAN single point with Bader charges (6 atoms, 900 k-points): 26 s on 4 vCPUs (Intel Xeon)."]}}